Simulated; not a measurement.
{"formula": "InAl3As4", "space_group": "P-43m", "property": "point defect", "of": {"defect": "As on In's site"}, "method": {"name": "HSE06 supercell at one k-point, with the atoms relaxed from where r²SCAN left them after a search in PBEsol, and corrected for its size, with r²SCAN's changes of energy in a larger supercell of 96 atoms", "program": "VASP 6.6.1, with our DFT code for the band gap and the permittivities, and pydefect 0.10.1 for the correction", "known_error": "This sort of defect wasn't checked systematically, but donors' levels deeper than 0.1 eV were 0.3 eV from measured ones on average, and anion vacancies' 0.5 eV; those tests had no larger supercell and no relaxation in the hybrid."}, "notes": ["Only the nearest neighbours are listed, so longer bonds may be left out.", "The remaining notes are on the crystal's structure and ground state.", "The gap in r²SCAN is typically 20 to 30% too narrow, by our tests."], "caution": "Some of these results are doubtful; see the notes after them.", "values": {"host_band_gap_eV": 2.18, "stable_charges": [2, 1, 0, -1], "transition_levels": [{"charges": "+2/+1", "above_valence_band_eV": 0.71, "below_conduction_band_eV": 1.47}, {"charges": "+1/0", "above_valence_band_eV": 1.12, "below_conduction_band_eV": 1.06}, {"charges": "0/-1", "above_valence_band_eV": 2.15, "below_conduction_band_eV": 0.03}], "capture_of_a_carrier": {"charge_before": 0, "captures": "hole", "zero_phonon_line_eV": 1.12, "relaxation_energy_eV": 0.15, "mean_phonon_energy_meV": 35, "huang_rhys_factor": 4.2, "classical_barrier_to_nonradiative_capture_eV": 1.64, "emission_peak_if_radiative_eV": 0.98, "emission_width_at_300_K_eV": 0.22}}, "structure": {"cell": {"a": 5.78}, "sites": [["In", "1a", 0, 0, 0], ["Al", "3c", 0, 0.5, 0.5], ["As", "4e", 0.2606, 0.2606, 0.2606]], "relaxed_in": "r²SCAN", "starting_structure": "an ordered model of a disordered alloy, made by putting other elements into a structure from the Materials Project or the Crystallography Open Database and relaxing it with the learned potential PET-OMat"}, "ground_state": {"method": "r²SCAN", "program": "our DFT code", "energy_above_hull_meV_per_atom": 11, "magnetic_order": "none"}, "notes_on_the_results": {"notes": ["Charges from +2 to −2 were calculated, in a supercell of 48 atoms whose images lie 10.0 Å apart. There, at one mean-value k-point, away from Γ, VASP relaxed 14 defect structures with PBEsol, and then, with r²SCAN, the best at each charge that the defect held. A relaxation stops, often at its first step in the second functional, once it is predicted to gain under 4 meV more in the first or 8 meV in the second, and that gain is counted. One that runs out of steps may have up to 50 meV left. The size correction (after Kumagai and Oba) uses a static permittivity of 11.2.", "VASP then relaxed the perfect cell and five of the defect's structures in HSE06, on the same lattice. The perfect cell's atoms hardly moved. The valence-band top is the perfect cell's highest level, moved by r²SCAN's step from its k-point to the true top, and the gap of 2.2 eV is HSE06's by our DFT code.", "With r²SCAN, VASP also relaxed the states that are stable or nearly so in a larger supercell, of 96 atoms whose images lie 14.2 Å apart, and corrected them likewise. That changed their energies by +0.05 eV at +2, 0.00 eV at +1, −0.02 eV at 0, −0.04 eV at −1 and +0.02 eV at −2. HSE06 wasn't run in that cell, and its energies at those charges are given the same changes.", "As the Fermi level rises through the gap, the defect's charge goes from +2 to +1, then 0, then −1. (+2/+1) lies 0.71 eV above the valence-band top and 1.47 eV below the conduction-band bottom. (+1/0) lies 1.12 eV above the valence-band top and 1.06 eV below the conduction-band bottom. (0/−1) lies 2.15 eV above the valence-band top and 0.03 eV below the conduction-band bottom.", "Counting from the valence-band top, the study from r²SCAN's energies, in the same gap, has (+2/+1) at 0.58 eV; (+1/0) at 1.04 eV; (0/−1) at 2.14 eV.", "At a charge of +2, it has 4 As at 2.48 Å, where In had 4 As at 2.61 Å. At a charge of +1, with one unpaired electron and 78% of the atoms' spin on five As, it has 4 As at 2.54 Å, where In had 4 As at 2.61 Å. At a charge of 0, it has 4 As at 2.60 Å, where In had 4 As at 2.61 Å. At a charge of −1, with one unpaired electron and 65% of the atoms' spin on three As, it has 3 As at 2.51 to 2.55 Å, where In had 4 As at 2.61 Å (of which 1 As is now 3.40 Å away), and lies 1.1 Å off the site.", "The defect's own relaxation in HSE06 gained 0.00 eV at +2, 0.00 eV at +1, 0.01 eV at 0, 0.01 eV at −1 and 0.01 eV at −2.", "At a charge of 0 the defect can capture a hole from the valence-band top, which frees 1.12 eV. The atoms then move, by 1.5 amu^½ Å in mass-weighted distance, and give 0.15 eV to phonons, so the emission peaks at 0.98 eV. Of that relaxation, 0.04 eV is the correction for the cell's size, mostly for the ions' polarisation beyond it. The motion and its forces are only those within the cell. By the forces that set off that motion, the phonons' mean energy is 35 meV, and so the Huang–Rhys factor is 4.2. That makes the band 0.17 eV wide at half its height in the cold, and 0.22 eV at 300 K. The two states' parabolas cross 1.6 eV up, which is the classical barrier to capture without light. Any error in HSE06's gap passes into these energies. Stiff modes rule the phonons' mean energy, so the Huang–Rhys factor is a lower bound. In our one test, HSE06 put the emission of C in GaN 0.6 eV too low.", "The level (0/−1) lies so near the conduction-band bottom that the charge −1 may not be stable."]}, "run_times": {"this_property": ["Our DFT code, r²SCAN single point (8 atoms, 54 k-points): 5 s on 4 vCPUs (AMD EPYC).", "Our DFT code, HSE06 single point (8 atoms, 54 k-points): 14 s on 16 vCPUs (AMD EPYC).", "Our DFT code, r²SCAN single point with band energies (8 atoms, 5×5×5 k-mesh, bands at 4 k-points): 5 s on 4 vCPUs (AMD EPYC).", "Our DFT code, r²SCAN DFPT Γ-point phonons, permittivity and Born charges with their ground state (8 atoms, 5×5×5 k-mesh, further k-points of its own for the field's response): 29 s on 16 vCPUs (AMD EPYC).", "pydefect, finite-size charge corrections, 24 runs: 2 to 3 s each on 4 vCPUs (AMD EPYC), summing to 58 s.", "Its runs, timed or not, include those on the perfect crystal, and the semilocal search for the defect's structures."]}}